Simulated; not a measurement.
{"formula": "La2S3", "space_group": "Pnma", "property": "relaxed structure and ground state", "method": {"name": "PBE", "program": "dft", "in_general": "The crystal is relaxed with density functional theory in a plane-wave PAW code, using PBE, a GGA functional, with spin. DFT starts from a learned potential's guess (PET-MAD or PET-OMat) where that lies near the starting structure, and from the starting structure too where the guess goes far. A few collinear magnetic orders are tried wherever a moment survives, and the relaxation keeps the starting symmetry unless such an order lowers it. All this is at 0 K, for perfectly ordered crystals, without zero-point energy, spin–orbit coupling, a Hubbard U or long-range dispersion forces."}, "structure": {"cell": {"a": 7.624, "b": 4.163, "c": 15.892}, "sites": [["La", "4c", 0.1464, 0.25, 0.205], ["La", "4c", 0.264, 0.25, 0.9561], ["S", "4c", 0.0118, 0.25, 0.3906], ["S", "4c", 0.1455, 0.25, 0.7804], ["S", "4c", 0.3714, 0.25, 0.5674]], "relaxed_in": "PBE", "starting_structure": "a measured one from the Crystallography Open Database", "before_relaxation": {"space_group": "Pnma", "cell": {"a": 7.66, "b": 4.22, "c": 15.95}, "sites": [["La", "4c", 0.146, 0.25, 0.204], ["La", "4c", 0.265, 0.25, 0.955], ["S", "4c", 0.009, 0.25, 0.391], ["S", "4c", 0.144, 0.25, 0.779], ["S", "4c", 0.371, 0.25, 0.566]]}}, "values": {"volume_Å3_per_atom": 25.22, "density_g_per_cm3": 4.93, "formation_energy_eV_per_atom": -2.207, "band_gap_eV": 1.03, "least_direct_gap_eV": 1.03, "magnetic_order": "none"}, "measured": ["Measured at an unlisted temperature: a = 7.660 Å, b = 4.220 Å and c = 15.950 Å (Materials Research Bulletin 4, 227, 1969; COD 1527122). The relaxed volume is 2.2% smaller. In the measured cell, the relaxed fractional coordinates put every atom within 0.03 Å of its measured place."], "notes_on_the_results": {"notes": ["Relaxed La₂S₃: space group Pnma, 20 atoms in the primitive cell, 25.22 Å³ per atom, 4.93 g/cm³", "Neighbours: La1 has 8 S at 2.88 to 3.17 Å. La2 has 7 S at 2.89 to 3.08 Å. S1 has 5 La at 2.89 to 3.17 Å. S2 has 5 La (2 at 2.88, 1 at 2.93 and 2 at 3.06 Å). S3 has 5 La (2 at 2.92 and 3 at 3.02 Å).", "Formation energy: −2.207 eV per atom, from double hcp La (space group P6_3/mmc) and orthorhombic S₈ (space group Fddd).", "Magnetism: no moments survive from a start with parallel spins.", "Band gap (PBE): 1.03 eV, direct, at Γ."]}, "run_times": {"this_calculation": ["PBE single point, 2 runs (20 atoms): 16 s (80 k-points) and 45 s (16 k-points, spin-polarised) on 4 vCPUs (AMD EPYC).", "PBE relaxation (20 atoms, 16 k-points, 5 steps): 21 s on 4 vCPUs (AMD EPYC).", "PBE single point with band energies (20 atoms, 16 k-points, bands at 44 k-points): 31 s on 16 vCPUs (Intel Xeon).", "PBE single point with band energies (20 atoms, 16 k-points, bands at 4 k-points): 8 s on 4 vCPUs (AMD EPYC).", "Together these used 14 vCPU-minutes."]}}